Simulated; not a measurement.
{"fragment": "SiBrCH3", "formula": "SiCH3Br", "face": "TaSi₂(10-12)", "about": "Part of a network of reactions for the thermal atomic layer deposition of TaSi2 on itself. The slab was cut from the crystal at rev-vdW-DF2's lattice (a = 4.800, c = 6.586 Å), and is 7.6 Å thick, with its lowest 52% of atoms held and Si outermost. In rev-vdW-DF2 it had the lowest surface energy of 24 endings of 6 low-index faces that aren't polar, each in its smallest cell, at chemical potentials midway between those of the film's equilibria with its two neighbouring solids. In rev-vdW-DF2's tests of this slab with Cl, CO and an adatom, a finer k-mesh than the energies' moved an energy of adsorption by up to 0.009 eV (0.6%), a wider cell (where the site was the same) by 0.01 eV (0.7%), and more held layers by 0.06 eV (3.8%), where the percentages are of those energies' mean size.", "method": "Plane-wave PAW DFT. rev-vdW-DF2 made the structures and vibrations, from starts that learned potentials proposed, and r²SCAN+rVV10, optB88-vdW and RPBE are single points on those structures. optB88-vdW is close kin to rev-vdW-DF2, so their agreement shows little, and RPBE has no dispersion, so it binds large fragments too weakly. A star marks what is adsorbed. Each fragment is alone in its cell on a clean face, where a film that grows is crowded and rough. Energies are electronic, with no zero-point energy unless they say so. The slab is Ta27Si60, with its lowest 45 atoms held, in a cell of 1.53 nm² by 25 Å, with a dipole correction. Its k-mesh is 2×2 shifted for structures and 3×3 shifted for energies, which are extrapolated from a Gaussian smearing of 0.2 eV. Each energy had a search for lower electronic states. rev-vdW-DF2's also tested for a magnet, and the other methods have spin only where it found one. Free molecules and solids were relaxed in rev-vdW-DF2 too, in cells and meshes of their own, and each method has one cutoff for them and the slab. Atoms count as bonded within 1.22 times the sum of their covalent radii plus 0.1 Å, and hollows of different stacking aren't told apart. Wavenumbers are with the slab held still, so by the reduced mass the stretch of a bond to one of its atoms is too low, by up to about half where that atom is much the lighter.", "search": "The learned potential PET-MAD relaxed 112 starts, which were made by docking it at random sites. It then tried 64 changes to the lowest. Another learned potential relaxed 144 more starts. DFT relaxed 5 of the proposed structures.", "known_errors": ["Against 9 binding energies of H, O and small molecules on Ru, Rh and Ir, derived from measurements, the mean absolute error was 0.33 eV (29% of the mean size) in rev-vdW-DF2, 0.49 (43%) in r²SCAN+rVV10, 0.33 (29%) in optB88-vdW and 0.29 (25%) in RPBE. In rev-vdW-DF2, all of them were too strong. RPBE's error is mostly that of NH₃ and two alkanes, which it binds too weakly or not at all. In rev-vdW-DF2, 7 differences between them of over 0.2 eV (0.61 on average) were 25% off, and 100% had the right sign. So rev-vdW-DF2 missed our pass mark (0.2 eV and 25%, with differences under 50% off and 85% right in sign). Trends between faces are barely tested. No measured case had a halogen, a precursor or a large ligand, or was on Mo or a compound.", "A random 75 early fragments were searched again, about three times as hard and from another seed. In rev-vdW-DF2 that found a state over 0.1 eV lower (3% of a mean formation energy) in 6 of them, by at most 0.8 eV. The larger ones among them had had about 50 to 65 starts on PET-MAD, where later ones have 112."], "first_starts_that_became_something_else_on_PET-MAD": {"SiCH3* + Br*": 25}, "formation_energy_eV": {"reaction": "CH4(g) + SiH4(g) + HBr(g) → SiBrCH3* + 3 H2(g)", "rev-vdW-DF2": -1.27, "r²SCAN+rVV10": -1.3, "optB88-vdW": -1.26, "RPBE": -0.48, "range": "0.82 eV, 76% of their mean size (0.04 eV without RPBE)", "signs": "agree"}, "in_rev-vdW-DF2": {"bonded": "Si to 1 Si and 1 Ta", "bonds_to_the_slab_Å": {"Si5–Si(s)": [2.37], "Si5–Ta(s)": [2.6]}, "own_bonds_Å": {"C1–H2": 1.1, "C1–H3": 1.1, "C1–H4": 1.1, "C1–Si5": 1.88, "Si5–Br6": 2.28}, "bader_charge_e": -0.06, "bader_charges_e": {"C1": -0.7, "H2": 0.03, "H3": 0.03, "H4": 0.02, "Si5": 1.22, "Br6": -0.66}, "work_function_eV": {"clean": 4.94, "with_it": 4.88}, "d_band_centre_of_the_bonded_atoms_when_clean_eV": 0.62, "largest_move_of_a_slab_atom_Å": 0.22, "wavenumbers_cm-1": "28 43 85 98 138 184 197 241 390 675 748 777 1220 1389 1398 2934 3012 3031", "poses_and_their_eV_above_it_on_the_structures_mesh": [["Si to 1 Si and 1 Ta", 0.0], ["Si to 1 Si and 1 Ta", 0.06], ["Si to 2 Si and 1 Ta", 0.07], ["Si to 1 Si and 1 Ta; Br to 1 Ta", 0.08]], "structure_Å": "C1 0.00 0.00 3.03; H2 -0.59 0.72 3.62; H3 0.71 -0.51 3.69; H4 -0.69 -0.73 2.59; Si5 0.90 0.92 1.65; Br6 2.69 1.88 2.69; Ta(s) 0.08 1.49 -0.75; Si(s) 1.71 -0.58 0.00"}, "run_times": ["a search for a fragment's poses with the learned potential PET-MAD (93 atoms): 770 s on 16 vCPUs (Intel Xeon).", "relaxations with a learned potential, and not DFT (93 atoms): 20 s on one shared H100.", "rev-vdW-DF2 relaxation of a slab, 6 runs (87 to 93 atoms): 36 to 552 s each on 16 vCPUs (AMD EPYC, Intel Xeon).", "rev-vdW-DF2 single point on a slab, with a search for lower electronic states, 3 runs (87 to 93 atoms): 24 to 328 s each on 16 vCPUs (AMD EPYC).", "r²SCAN+rVV10 single point on a slab, with a search for lower electronic states, 2 runs (87 to 93 atoms): 135 to 201 s each on 16 vCPUs (AMD EPYC).", "optB88-vdW single point on a slab, with a search for lower electronic states, 2 runs (87 to 93 atoms): 43 to 209 s each on 16 vCPUs (AMD EPYC, Intel Xeon).", "RPBE single point on a slab, with a search for lower electronic states, 2 runs (87 to 93 atoms): 48 to 194 s each on 16 vCPUs (AMD EPYC, Intel Xeon).", "rev-vdW-DF2 force constants of an adsorbate by finite differences in the DFT code (93 atoms): 742 s on 16 vCPUs (AMD EPYC)."]}